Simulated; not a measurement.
{"reaction": "Si(OEt)4 + H2S → Si(OEt)3(SH) + EtOH", "what": "Exchange of OEt in tetraethoxysilane (TEOS) with H2S, in the gas", "ligands": {"OEt": "ethoxo", "SH": "sulfanyl"}, "about": "Each species is calculated as one uncharged molecule in vacuum, in its lowest form found, whatever its form in a real solid, liquid or vapour. Molecules are chosen to fill series, and some have never been made.", "series": ["Exchange of OEt in M(OEt)4 with H2S, in the gas", "Exchange of X in SiX4 with H2S, in the gas", "Exchange of OEt in Si(OEt)4 with a co-reactant, in the gas"], "method": {"program": "The DFT code, in Gaussian basis sets, with all electrons and scalar relativity (X2C).", "structures": "Shapes, conformers and spins were searched with the learned potential OrbMol-v2. The lowest few of each spin were then relaxed in PBE0-D3(BJ), which also gave the harmonic vibrations. That used x2c-TZVPPall on C and H, and the energies' basis on other atoms.", "energies": "Single points on those structures, each with a search for lower electronic states, in x2c-TZVPPall (quadruple zeta from K on) with added diffuse functions, and with no counterpoise correction. Open shells are unrestricted, and so is a singlet where that lowers it. Each species has the spin that is lowest in ωB97M-V, which is the main method. ωB97M(2) is a double hybrid.", "CCSD(T)": "On restricted Hartree–Fock orbitals, in x2c-TZVPPall, plus MP2's change on going to x2c-QZVPPall with added diffuse functions. Hf to Hg instead have cc-pwCVTZ-PP and cc-pwCVQZ-PP, with core potentials. The valence is correlated, with any shells just under it, and the rest is frozen. It isn't extrapolated to a complete basis.", "thermal_terms": "An ideal gas at 1 bar, of rigid rotors with PBE0-D3(BJ)'s unscaled harmonic vibrations. The entropy of modes under about 100 cm⁻¹ is damped by Grimme's formula. Only one conformer counts, so entropies and free energies of floppy molecules are rough. All the methods share these terms, and the spin–orbit shift.", "charges_and_bond_orders": "Intrinsic charges and spin populations come from the DFT code's own form of intrinsic atomic orbitals, and bond orders are Wiberg–Mayer indices in similar orbitals.", "spin_orbit_coupling": "Only degenerate radicals' first-order lowering is counted, from their PBE0 orbitals, or for a free atom from the DFT code's built-in PBE atom."}, "check_against_measurements": "This reaction counts as unchecked, as the check had too few cases like it. On 30 measured exchange enthalpies (nearly all the mean, per ligand, of replacing all of a centre's halides, methyls or hydrides with HF or water), ωB97M-V is off by a mean of 5 kJ/mol (11%), and passes the marks that were set beforehand.", "check_of_the_search": "Of 139 random reactions that were searched again, with 2.5 times the effort and other random starts, 0 of 263 species and 2 of 32 saddles came out over 4 kJ/mol lower. The largest fall in a barrier was 41 kJ/mol (13%). The reaction enthalpies moved by a mean of 0.1 kJ/mol (0.04%). That leaves out 1 whose repeat hadn't ended.", "products_less_reactants": {"enthalpy_at_298_K_kJ_per_mol": {"ωB97M-V": 59.8, "PBE0-D3(BJ)": 48.9, "r²SCAN-D4": 56.6, "ωB97M(2)": 57.4, "CCSD(T)": 61.9}, "agreement": "The 5 values agree on its sign. They span 13 kJ/mol, or 22% of ωB97M-V's.", "its_parts_kJ_per_mol": {"ωB97M-V electronic energy": 53.5, "spin–orbit shift": 0.0, "PBE0-D3(BJ) zero-point energy": 7.7, "heating to 298 K": -1.4}, "PBE0-D3(BJ)_entropy_at_298_K_J_per_mol_K": 40, "ωB97M-V_Gibbs_energy_at_1_bar_kJ_per_mol": {"298 K": 48, "500 K": 38, "700 K": 28}, "D3(BJ)_dispersion's_part_of_PBE0's_value_kJ_per_mol": 4.7}, "barrier": {"path": "One step, in the reactant's spin, in which one molecule of the co-reactant binds to the centre, and passes a hydrogen to the leaving ligand's donor atom. No other mechanism was searched, and one may be faster. Any complex of the two reactants isn't calculated here. Where a Lewis acid meets a base such as NH3 or H2O, the barrier from their complex can be higher by 100 kJ/mol or more.", "search": "It's the lowest found in 48 tries with the learned potential OrbMol-v2, refined in PBE0-D3(BJ). Only the potential's own saddle, which lies close by, was followed downhill to both sides.", "check_against_measurements": "This kind of step is unchecked, as the check had no such case. A check on 9 measured activation energies (of β-hydride elimination from alkyls of B, Al and Ga, and of the decay of SiH4, Si2H6 and GeH4) missed its marks, as only 5 gave a saddle in PBE0. With ωB97M-V added for such saddles, 9 of the same cases give one, and ωB97M-V is off by a mean of 10 kJ/mol (6.3%), and most on Si2H6, whose saddle lies under its products. Its changes between like molecules are 83% off, and too few are clear for a verdict.", "from_the_separate_reactants_to_the_saddle_without_tunnelling": {"enthalpy_at_298_K_kJ_per_mol": {"ωB97M-V": 121.1, "PBE0-D3(BJ)": 108.7, "r²SCAN-D4": 109.7, "ωB97M(2)": 124.9, "CCSD(T)": 127.8}, "agreement": "The 5 values agree on its sign. They span 19 kJ/mol, or 16% of ωB97M-V's.", "its_parts_kJ_per_mol": {"ωB97M-V electronic energy": 119.6, "spin–orbit shift": 0.0, "PBE0-D3(BJ) zero-point energy": 6.9, "heating to 298 K": -5.4}, "PBE0-D3(BJ)_entropy_at_298_K_J_per_mol_K": -168, "ωB97M-V_Gibbs_energy_at_1_bar_kJ_per_mol": {"298 K": 171, "500 K": 205, "700 K": 238}, "D3(BJ)_dispersion's_part_of_PBE0's_value_kJ_per_mol": -19.5}, "saddle_in_PBE0-D3(BJ)": {"imaginary_wavenumber_cm⁻¹": 229, "breaking": [{"bond": "S–H", "length_Å": 1.791, "order": 0.34}, {"bond": "Si–O", "length_Å": 1.79, "order": 0.52}], "forming": [{"bond": "O–H", "length_Å": 1.076, "order": 0.52}, {"bond": "Si–S", "length_Å": 2.633, "order": 0.38}], "moving_hydrogen's_intrinsic_charge_e": 0.33, "centre's_intrinsic_charge_e": 1.67, "atoms_Å": "Si 0.000 0.000 0.000; C -1.496 -2.856 -1.058; C -2.191 -1.547 -0.770; O -1.307 -0.449 -0.850; H -0.741 -3.058 -0.297; H -1.014 -2.832 -2.037; H -2.220 -3.674 -1.050; H -2.656 -1.580 0.217; H -2.975 -1.354 -1.506; C 1.924 2.132 1.908; C 0.537 2.464 1.424; O -0.265 1.281 1.222; H 2.475 3.057 2.093; H 1.893 1.561 2.836; H 2.465 1.554 1.160; H -0.014 3.070 2.145; H 0.557 2.984 0.469; C 2.296 -1.982 -1.595; C 2.466 -1.071 -0.402; O 1.266 -0.963 0.349; H 1.949 -2.967 -1.281; H 1.571 -1.565 -2.295; H 3.247 -2.100 -2.118; H 3.214 -1.476 0.284; H 2.798 -0.082 -0.727; C 0.153 1.054 -3.442; C 0.022 1.751 -2.107; O 0.691 1.040 -1.090; H -0.329 0.077 -3.406; H -0.319 1.644 -4.231; H 1.205 0.916 -3.699; H 0.472 2.748 -2.161; H -1.037 1.881 -1.860; S -0.872 -1.125 2.215; H -0.475 0.613 2.038; H -2.176 -0.802 2.233"}}, "rates": {"method": "Transition-state theory for this one path, with no tunnelling or recrossing, for a free precursor molecule in 100 Pa of the co-reactant. It's capped where the step or its reverse would outrun the collisions of hard spheres 5 Å across. Where the two bind by over about 90 kJ/mol, most of the precursor can be held as their complex, and reacts more slowly than this. It's the forward rate alone, in the high-pressure limit, so a small molecule at a reactor's pressure can be far slower, and a surface far faster. The rates aren't checked against measurements, and an error of 10 kJ/mol changes one 8-fold at 300 °C. The methods share their entropies, whose error can be tenfold too, and isn't in the spread.", "200 °C": {"log10_of_the_rate_per_s": {"ωB97M-V": -12.1, "PBE0-D3(BJ)": -10.8, "r²SCAN-D4": -10.9, "ωB97M(2)": -12.6, "CCSD(T)": -12.9}, "spread_across_methods_in_powers_of_ten": 2.1, "in_ωB97M-V": {"set_by": "the saddle", "ΔH_kJ_per_mol": 122, "log10_of_the_prefactor_of_exp(−ΔH/RT)_per_s": 1.3}}, "300 °C": {"log10_of_the_rate_per_s": {"ωB97M-V": -9.7, "PBE0-D3(BJ)": -8.6, "r²SCAN-D4": -8.7, "ωB97M(2)": -10.1, "CCSD(T)": -10.3}, "spread_across_methods_in_powers_of_ten": 1.7, "in_ωB97M-V": {"set_by": "the saddle", "ΔH_kJ_per_mol": 122, "log10_of_the_prefactor_of_exp(−ΔH/RT)_per_s": 1.4}}, "400 °C": {"log10_of_the_rate_per_s": {"ωB97M-V": -8.0, "PBE0-D3(BJ)": -7.0, "r²SCAN-D4": -7.1, "ωB97M(2)": -8.3, "CCSD(T)": -8.5}, "spread_across_methods_in_powers_of_ten": 1.5, "in_ωB97M-V": {"set_by": "the saddle", "ΔH_kJ_per_mol": 123, "log10_of_the_prefactor_of_exp(−ΔH/RT)_per_s": 1.6}}}, "species": [{"species": "Si(OEt)4", "name": "tetraethoxysilane (TEOS)", "formula": "C8H20O4Si", "spin": "singlet", "starts_relaxed": {"by the learned potential": 56, "by DFT, until clearly higher": 2}, "in_PBE0-D3(BJ)": {"bonds_to_the_centre": [{"ligand": "OEt", "count": 4, "distances_Å": {"Si–O": 1.626}, "bond_order": 0.77, "relaxed_force_constant_N_per_m": 489, "ligand's_intrinsic_charge_e": -0.45}], "angles_degrees": {"O–Si–O": [106, 116]}, "centre's_charge_e": {"intrinsic": 1.79, "Bader": 3.27}, "dipole_moment_D": 0.0, "highest_filled_level_eV": -7.91, "orbital_gap_eV": 7.79, "zero_point_energy_kJ_per_mol": 752.5, "entropy_at_298_K_J_per_mol_K": 553, "strongest_harmonic_infrared_bands_[cm⁻¹,km/mol]": [[1110, 154], [1158, 882], [1197, 378], [3045, 242], [3130, 239]], "atoms_Å": "Si 0.000 0.000 0.000; C -1.758 -2.895 0.261; C -2.169 -1.579 -0.359; O -1.061 -0.865 -0.877; H -1.094 -2.735 1.112; H -1.236 -3.518 -0.467; H -2.639 -3.437 0.611; H -2.694 -0.959 0.374; H -2.849 -1.749 -1.197; C 0.301 2.648 2.104; C -0.336 1.300 2.350; O -0.865 0.736 1.164; H 0.659 3.073 3.044; H 1.149 2.560 1.422; H -0.419 3.341 1.665; H 0.389 0.610 2.792; H -1.172 1.396 3.048; C 2.075 -2.613 -0.633; C 2.338 -1.355 0.162; O 1.159 -0.848 0.762; H 1.633 -3.384 0.000; H 1.391 -2.417 -1.460; H 3.010 -3.000 -1.045; H 3.038 -1.558 0.975; H 2.783 -0.586 -0.477; C -0.607 2.862 -1.730; C 0.167 1.634 -2.152; O 0.766 0.978 -1.049; H 0.041 3.563 -1.201; H -1.019 3.367 -2.607; H -1.433 2.595 -1.069; H -0.486 0.935 -2.683; H 0.980 1.910 -2.828"}}, {"species": "H2S", "name": "hydrogen sulfide", "formula": "H2S", "smiles": "S", "spin": "singlet"}, {"species": "Si(OEt)3(SH)", "name": "triethoxy(sulfanyl)silane", "formula": "C6H16O3SSi", "spin": "singlet", "starts_relaxed": {"by the learned potential": 56, "by DFT, until clearly higher": 3}, "in_PBE0-D3(BJ)": {"bonds_to_the_centre": [{"ligand": "OEt", "count": 3, "distances_Å": {"Si–O": 1.625}, "bond_order": 0.77, "relaxed_force_constant_N_per_m": 492, "ligand's_intrinsic_charge_e": -0.45}, {"ligand": "SH", "count": 1, "distances_Å": {"Si–S": 2.13}, "bond_order": 0.91, "relaxed_force_constant_N_per_m": 242, "ligand's_intrinsic_charge_e": -0.25}], "angles_degrees": {"O–Si–O": [106, 107, 116], "O–Si–S": [106, 107, 114]}, "centre's_charge_e": {"intrinsic": 1.58, "Bader": 3.16}, "dipole_moment_D": 1.23, "highest_filled_level_eV": -7.41, "orbital_gap_eV": 7.2, "zero_point_energy_kJ_per_mol": 589.7, "entropy_at_298_K_J_per_mol_K": 529, "strongest_harmonic_infrared_bands_[cm⁻¹,km/mol]": [[725, 114], [1149, 756], [1196, 174], [3052, 87], [3130, 88]], "atoms_Å": "Si 0.000 0.000 0.000; C 0.666 2.334 -3.121; C -0.052 1.228 -2.392; O 0.453 1.135 -1.070; H 1.737 2.132 -3.167; H 0.287 2.423 -4.141; H 0.519 3.289 -2.613; H 0.094 0.271 -2.906; H -1.129 1.424 -2.354; C 0.071 2.412 2.338; C 1.226 1.594 1.809; O 0.814 0.307 1.370; H 0.431 3.377 2.702; H -0.667 2.598 1.554; H -0.426 1.897 3.161; H 1.966 1.426 2.594; H 1.720 2.118 0.986; C -2.525 -0.532 2.269; C -2.483 -0.817 0.786; O -1.622 0.074 0.097; H -1.544 -0.684 2.722; H -3.237 -1.199 2.759; H -2.833 0.498 2.454; H -3.473 -0.692 0.343; H -2.169 -1.851 0.607; S 0.465 -1.995 -0.584; H 1.745 -1.887 -0.198"}}, {"species": "EtOH", "name": "ethanol", "formula": "C2H6O", "smiles": "CCO", "spin": "singlet"}], "run_times": ["search over shapes, conformers and spins, with the learned potential OrbMol-v2, 4 runs (3 to 33 atoms): 17 to 231 s each on 4 vCPUs (AMD EPYC).", "PBE0-D3(BJ) relaxations and vibrations, in the DFT code, 2 runs (27 to 33 atoms): 114 to 195 s each on 16 vCPUs (AMD EPYC).", "single points in four functionals, with PBE0's charges and bond orders, in the DFT code, 3 runs (27 to 36 atoms): 96 to 292 s each on 16 vCPUs (AMD EPYC).", "PBE0-D3(BJ) relaxations and vibrations, in the DFT code, 2 runs (3 to 9 atoms): 8 to 13 s each on 4 vCPUs (AMD EPYC).", "single points in four functionals, with PBE0's charges and bond orders, in the DFT code, 2 runs (3 to 9 atoms): 10 to 28 s each on 4 vCPUs (AMD EPYC).", "CCSD(T) in a triple-zeta basis, and MP2 in a quadruple-zeta one, in the DFT code, 3 runs (27 to 36 atoms): 36 to 67 s each on one H200.", "CCSD(T) in a triple-zeta basis, and MP2 in a quadruple-zeta one, in the DFT code (3 atoms): 7 s on 4 vCPUs (AMD EPYC).", "CCSD(T) in a triple-zeta basis, and MP2 in a quadruple-zeta one, in the DFT code (9 atoms): 7 s on 8 vCPUs (AMD EPYC).", "search for the saddle point, with the learned potential OrbMol-v2 (36 atoms): 1,593 s on 4 vCPUs (AMD EPYC).", "PBE0-D3(BJ) saddle search and vibrations, in the DFT code (36 atoms): 276 s on 16 vCPUs (AMD EPYC)."]}